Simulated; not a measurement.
{"formula": "Tl2SnTeO6", "space_group": "P-31c", "property": "electric field gradients and quadrupole couplings", "method": {"name": "r²SCAN+rVV10", "program": "dft", "known_error": "In our tests on 74 crystals, 83 quadrupole couplings of various elements lay typically 10% from the measured ones, and within 25% four times in five, though small ones can be far off."}, "notes": ["The gradients are for atoms at rest. Vzz is the tensor's principal value of largest size. A coupling is the size of eQVzz/h, for the isotope's tabulated quadrupole moment Q (Stone, IAEA, INDC(NDS)-0833, 2021).", "Spin–orbit coupling is left out, which can move the gradients at and beside Tl, Sn and Te. In our tests it moved some heavy elements' by next to nothing, and Bi's in Bi₂Se₃ by over half.", "We haven't compared a gradient at Tl with measurement, so the known error doesn't cover it.", "The remaining notes are on the crystal's structure and ground state.", "The gap in r²SCAN+rVV10 is typically 20 to 30% too narrow, by our tests."], "caution": "Some of these results are doubtful; see the notes after them.", "structure": {"cell": {"a": 5.352, "c": 13.875}, "sites": [["Tl", "4f", "1/3", "2/3", 0.5618], ["Sn", "2c", "1/3", "2/3", 0.25], ["Te", "2a", 0, 0, 0.25], ["O", "12i", 0.0371, 0.3152, 0.1705]], "relaxed_in": "r²SCAN+rVV10", "starting_structure": "a guess, made by putting other elements into another crystal's structure, and relaxing or resizing it with learned potentials"}, "values": {"sites": {"Tl": {"Vzz_1e21_V_per_m2": -10.8, "asymmetry": 0.0}, "Sn": {"Vzz_1e21_V_per_m2": 5.84, "asymmetry": 0.0}, "Te": {"Vzz_1e21_V_per_m2": 3.31, "asymmetry": 0.0}, "O": {"Vzz_1e21_V_per_m2": 10.0, "asymmetry": 0.84, "Vzz_axis": "at 14° to its shortest bond (to Te)", "isotope": "17O", "quadrupole_coupling_size_MHz": 6.21, "highest_NQR_line_MHz": 1.68}}}, "ground_state": {"method": "r²SCAN+rVV10", "program": "dft", "energy_above_hull_meV_per_atom": 0, "magnetic_order": "none"}, "notes_on_the_results": {"notes": ["By Löwdin's projections, O's p orbital along the axis of Vzz holds 1.50 electrons, and the two across it 1.76 each on average. These counts move charge from anions to cations, so they compare only between sites with like neighbours, and to about 0.03 electron. In our tests such counts followed large changes of a gradient, but not always those of about 10%.", "Where the asymmetry is near 1, Vzz's sign and axis say little."]}, "run_times": {"this_property": ["r²SCAN+rVV10 single point with electric field gradients (20 atoms, 147 k-points): 9 s on 16 vCPUs (Intel Xeon).", "r²SCAN+rVV10 single point (20 atoms, 147 k-points): 13 s on 16 vCPUs (Intel Xeon).", "Together these used 5.9 vCPU-minutes."]}}